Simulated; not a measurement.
{"material": "amorphous Hf₀.₉Zr₀.₁O₁.₇₁N₀.₁₉ on Si", "family": "amorphous insulators on silicon, germanium and other cubic channels", "design": {"channel": "Si", "host": "Hf", "guest": "Zr", "share": 0.1, "nitrogen": 0.1}, "what": "one cell of amorphous Hf₀.₉Zr₀.₁O₁.₇₁N₀.₁₉", "formula": "Hf31Zr3N6O59", "method": "Quenched from the melt with the learned potential PET-MAD, which also gave the vibrations, and relaxed with its cell in r²SCAN (our DFT code). The gap with vibrations is from one snapshot, so its difference from the gap at rest is noisy. A gap is at Γ. It passes over one filled level for every 20 anions, and up to as many empty ones that are spread over fewer than ten atoms. The optical permittivity is from r²SCAN in VASP.", "check_against_measurements": {"summary": "This method failed its check, against internal photoemission from one group on 12 channels and photoemission from seven groups on silicon. Between channels, a change in the insulator's conduction edge over the channel's valence edge was 0.68 eV off (root mean square), where 0.5 was allowed and predicting no change gives 0.70. A change of insulator was 0.69 eV off for electrons, against 0.64, and 0.87 for holes, against 0.92. Without silica, both were about twice as far off as predicting no change. Against internal photoemission, the conduction edges of insulators other than silica lay 0.5 eV too low on silicon, on average, and 0.5 eV too high on germanium. Barriers for holes were 0.7 eV too high on average, and Al₂O₃'s and HfO₂'s on silicon 0.9 to 2.3 eV too high. Nine of the alloy channels weren't compared, SiGe among them. The channel's gap, which the barrier for electrons subtracts, is unchecked, as are the density, the permittivity and the bonds.", "properties": {}}, "caveats": ["By our own rule, a cell is partly crystallised if its cations' strongest Bragg peak is over half a perfect crystal's. Glassy ones have 0.15 to 0.4 of it, and some lie between.", "The hybrid's gaps of these glasses can miss those of real films by about 2 eV either way. Silica's is 9.9 eV against a measured 8.9 (Afanas'ev and Stesmans, 2000)."], "quench_ps": 13.8, "partly_crystallised": false, "density_g_cm3": 8.609, "optical_permittivity_zz": 4.287, "gap_ev": {"r2scan": 3.887, "hse06": 4.831, "dielectric_dependent_pbe0": 5.444, "dielectric_dependent_pbe0_with_vibrations": 4.958}, "cations": {"Hf": {"anions_around": 6.226, "median_bond_angstrom": 2.116}, "Zr": {"anions_around": 6.333, "median_bond_angstrom": 2.115}}, "largest_force_left_ev_angstrom": 0.068, "structure_from_learned_potential": {"lattice_angstrom": [[10.958, 0.0, 0.0], [0.0, 10.958, 0.0], [0.0, 0.0, 10.958]], "sites_fractional": [["O", 0.4456, 0.2686, 0.3537], ["Hf", 0.5369, 0.5661, 0.0561], ["Hf", 0.3903, 0.1982, 0.5116], ["Hf", 0.6299, 0.0883, 0.6142], ["O", 0.5472, 0.4449, 0.8915], ["O", 0.1497, 0.5416, 0.5495], ["O", 0.8606, 0.716, 0.5556], ["Hf", 0.8851, 0.0219, 0.1117], ["Hf", 0.401, 0.9135, 0.5529], ["Zr", 0.4182, 0.3103, 0.9547], ["O", 0.4939, 0.711, 0.182], ["O", 0.983, 0.2525, 0.4735], ["Hf", 0.1212, 0.1415, 0.5523], ["Hf", 0.0619, 0.2823, 0.1455], ["O", 0.3342, 0.8053, 0.712], ["O", 0.2651, 0.8722, 0.4274], ["O", 0.1358, 0.5386, 0.0792], ["O", 0.1859, 0.5396, 0.8312], ["Hf", 0.5752, 0.5226, 0.6898], ["N", 0.5014, 0.0454, 0.4739], ["Hf", 0.4137, 0.8687, 0.1246], ["Hf", 0.237, 0.4299, 0.6843], ["O", 0.5229, 0.9675, 0.2243], ["O", 0.2765, 0.996, 0.1823], ["N", 0.5023, 0.9195, 0.9695], ["O", 0.3539, 0.475, 0.0381], ["O", 0.6204, 0.5626, 0.5125], ["O", 0.5288, 0.9441, 0.6937], ["O", 0.4794, 0.2444, 0.1271], ["Hf", 0.1674, 0.1662, 0.8889], ["N", 0.9158, 0.4839, 0.5071], ["O", 0.3428, 0.6111, 0.3786], ["Hf", 0.9873, 0.622, 0.6363], ["O", 0.5983, 0.6828, 0.7591], ["O", 0.6591, 0.3952, 0.0897], ["O", 0.0143, 0.1143, 0.2226], ["O", 0.9932, 0.8572, 0.1044], ["Hf", 0.6278, 0.917, 0.3619], ["O", 0.0762, 0.7969, 0.3319], ["O", 0.5216, 0.2378, 0.6255], ["N", 0.777, 0.1483, 0.0115], ["O", 0.854, 0.4281, 0.9771], ["Hf", 0.8958, 0.0766, 0.8347], ["O", 0.4981, 0.796, 0.4502], ["O", 0.1262, 0.5684, 0.3179], ["O", 0.7217, 0.0399, 0.7751], ["Hf", 0.1438, 0.9705, 0.3158], ["O", 0.6994, 0.6327, 0.0554], ["O", 0.6946, 0.4964, 0.2968], ["Hf", 0.2819, 0.5064, 0.219], ["O", 0.9347, 0.644, 0.8097], ["N", 0.2086, 0.3361, 0.2509], ["Hf", 0.9398, 0.7908, 0.9286], ["O", 0.7296, 0.227, 0.3192], ["O", 0.2498, 0.7272, 0.137], ["O", 0.0207, 0.0211, 0.4509], ["O", 0.1128, 0.7614, 0.6072], ["O", 0.724, 0.4187, 0.7269], ["O", 0.7795, 0.1967, 0.5677], ["Hf", 0.5985, 0.3304, 0.2559], ["O", 0.0177, 0.0876, 0.9759], ["O", 0.9783, 0.9085, 0.7866], ["O", 0.8083, 0.9189, 0.9633], ["O", 0.8948, 0.6316, 0.2667], ["O", 0.8557, 0.2514, 0.8023], ["Hf", 0.8488, 0.1173, 0.4048], ["Hf", 0.4874, 0.8114, 0.815], ["Hf", 0.5292, 0.6342, 0.3553], ["Hf", 0.8104, 0.5185, 0.1399], ["O", 0.0738, 0.324, 0.9661], ["Hf", 0.0751, 0.4103, 0.4219], ["Zr", 0.867, 0.3443, 0.6344], ["O", 0.7396, 0.9914, 0.4913], ["Hf", 0.3309, 0.1801, 0.2206], ["O", 0.29, 0.2935, 0.8145], ["Hf", 0.0138, 0.4908, 0.9102], ["O", 0.0141, 0.4303, 0.7272], ["Hf", 0.2534, 0.6398, 0.9674], ["O", 0.2423, 0.0068, 0.8618], ["O", 0.5603, 0.2043, 0.8925], ["Hf", 0.6391, 0.0427, 0.938], ["N", 0.2151, 0.3058, 0.5425], ["O", 0.3997, 0.4925, 0.6631], ["O", 0.2678, 0.2047, 0.0427], ["O", 0.9422, 0.6327, 0.0355], ["O", 0.4739, 0.4875, 0.2318], ["O", 0.1366, 0.7726, 0.9022], ["Hf", 0.1922, 0.7025, 0.4442], ["O", 0.7922, 0.9911, 0.2653], ["O", 0.9531, 0.3898, 0.2306], ["O", 0.0557, 0.1343, 0.7273], ["Hf", 0.0495, 0.6896, 0.1814], ["Hf", 0.7184, 0.3224, 0.9125], ["Hf", 0.7963, 0.6121, 0.4257], ["O", 0.2747, 0.0489, 0.6096], ["O", 0.4278, 0.6822, 0.946], ["O", 0.6867, 0.7436, 0.3415], ["O", 0.2412, 0.1177, 0.383], ["Zr", 0.1654, 0.8854, 0.7558]]}, "structure_after_r2scan": {"lattice_angstrom": [[10.991, 0.185, 0.141], [0.185, 10.932, 0.102], [0.141, 0.102, 10.979]], "sites_fractional": [["O", 0.4446, 0.275, 0.3521], ["Hf", 0.5337, 0.5673, 0.0514], ["Hf", 0.396, 0.2034, 0.5083], ["Hf", 0.6326, 0.0836, 0.6158], ["O", 0.5452, 0.445, 0.8928], ["O", 0.1533, 0.5392, 0.5532], ["O", 0.8588, 0.7171, 0.5512], ["Hf", 0.8898, 0.0252, 0.112], ["Hf", 0.4024, 0.9085, 0.5507], ["Zr", 0.4158, 0.3111, 0.9554], ["O", 0.4939, 0.7151, 0.1817], ["O", 0.9878, 0.255, 0.4719], ["Hf", 0.122, 0.1393, 0.5532], ["Hf", 0.0645, 0.2844, 0.1429], ["O", 0.3388, 0.7993, 0.7108], ["O", 0.2669, 0.8675, 0.4257], ["O", 0.1272, 0.5342, 0.0768], ["O", 0.1856, 0.5367, 0.8335], ["Hf", 0.573, 0.5217, 0.6895], ["N", 0.4989, 0.045, 0.4735], ["Hf", 0.4239, 0.8758, 0.1239], ["Hf", 0.2379, 0.4285, 0.6905], ["O", 0.5372, 0.9718, 0.2128], ["O", 0.2829, 0.9975, 0.1866], ["N", 0.5053, 0.9204, 0.9648], ["O", 0.3518, 0.4745, 0.039], ["O", 0.6195, 0.5661, 0.5137], ["O", 0.5315, 0.9393, 0.688], ["O", 0.4755, 0.2479, 0.1277], ["Hf", 0.1686, 0.1615, 0.8907], ["N", 0.9206, 0.4845, 0.5089], ["O", 0.3441, 0.6085, 0.3803], ["Hf", 0.9856, 0.6236, 0.6362], ["O", 0.5971, 0.6786, 0.761], ["O", 0.6606, 0.3968, 0.09], ["O", 0.0164, 0.1151, 0.2223], ["O", 0.9928, 0.8558, 0.1029], ["Hf", 0.6329, 0.9195, 0.3587], ["O", 0.0794, 0.7993, 0.3274], ["O", 0.5236, 0.2362, 0.6214], ["N", 0.7772, 0.1528, 0.0129], ["O", 0.8432, 0.4416, 0.963], ["Hf", 0.8965, 0.0795, 0.8349], ["O", 0.4978, 0.7968, 0.4421], ["O", 0.1243, 0.5677, 0.3234], ["O", 0.7205, 0.0437, 0.7799], ["Hf", 0.1472, 0.97, 0.319], ["O", 0.69, 0.6367, 0.0499], ["O", 0.6878, 0.4996, 0.2968], ["Hf", 0.2817, 0.5124, 0.2199], ["O", 0.9362, 0.6513, 0.8094], ["N", 0.2021, 0.3394, 0.2581], ["Hf", 0.9447, 0.7941, 0.9273], ["O", 0.728, 0.2307, 0.3279], ["O", 0.246, 0.7028, 0.1447], ["O", 0.0233, 0.022, 0.4538], ["O", 0.1134, 0.7587, 0.6084], ["O", 0.7199, 0.4138, 0.7189], ["O", 0.79, 0.1871, 0.5755], ["Hf", 0.5991, 0.333, 0.2535], ["O", 0.0173, 0.0858, 0.9745], ["O", 0.9822, 0.9134, 0.783], ["O", 0.8114, 0.9246, 0.9658], ["O", 0.8922, 0.6253, 0.2678], ["O", 0.8593, 0.2553, 0.8049], ["Hf", 0.8517, 0.1169, 0.4072], ["Hf", 0.4873, 0.8119, 0.8143], ["Hf", 0.5309, 0.6345, 0.3503], ["Hf", 0.806, 0.5224, 0.1362], ["O", 0.0684, 0.3214, 0.9622], ["Hf", 0.09, 0.4083, 0.432], ["Zr", 0.8714, 0.3417, 0.6347], ["O", 0.7383, 0.9906, 0.4892], ["Hf", 0.329, 0.184, 0.2237], ["O", 0.2913, 0.2884, 0.8174], ["Hf", 0.0095, 0.492, 0.9116], ["O", 0.0122, 0.4344, 0.7284], ["Hf", 0.249, 0.6374, 0.967], ["O", 0.2433, 0.0002, 0.8646], ["O", 0.5611, 0.2051, 0.8967], ["Hf", 0.642, 0.0423, 0.9464], ["N", 0.218, 0.3011, 0.5494], ["O", 0.399, 0.4885, 0.6659], ["O", 0.2601, 0.206, 0.0493], ["O", 0.9358, 0.637, 0.0364], ["O", 0.4734, 0.4907, 0.2274], ["O", 0.1365, 0.7727, 0.9031], ["Hf", 0.1918, 0.702, 0.4434], ["O", 0.797, 0.9954, 0.2683], ["O", 0.9338, 0.3868, 0.1989], ["O", 0.06, 0.1401, 0.7309], ["Hf", 0.0427, 0.6868, 0.1833], ["Hf", 0.7184, 0.3235, 0.9144], ["Hf", 0.7951, 0.6091, 0.4297], ["O", 0.2552, 0.0199, 0.6157], ["O", 0.4211, 0.6873, 0.9478], ["O", 0.6887, 0.7447, 0.3382], ["O", 0.2438, 0.1167, 0.3891], ["Zr", 0.1694, 0.8888, 0.7474]]}, "run_times": ["r²SCAN and HSE06 on the channel's crystal in our DFT code (8 atoms): 26 s on 16 vCPUs (Intel Xeon).", "melt, quench and vibrations of the glass with PET-MAD, 6 runs (99 atoms): 2,649 to 2,935 s each on 4 vCPUs (AMD EPYC).", "r²SCAN relaxation of the glass in our DFT code, 6 runs (99 atoms): 264 to 1,214 s each on 16 vCPUs (AMD EPYC, Intel Xeon).", "levels of the glass in our DFT code, once with HSE06 and twice with dielectric-dependent PBE0, 6 runs (99 atoms): 706 to 851 s each on 16 vCPUs (AMD EPYC, Intel Xeon).", "melt and quench of the insulator on the channel with PET-MAD, 10 runs (216 atoms): 578 to 5,066 s each on 16 vCPUs (AMD EPYC, Intel Xeon).", "r²SCAN relaxation of the stack in our DFT code, 10 runs (216 atoms): 151 to 537 s each on 16 vCPUs (AMD EPYC, Intel Xeon)."]}